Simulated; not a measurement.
{"formula": "Cu2HfTeSe2", "space_group": "C2/m", "property": "relaxed structure and formation energy", "method": {"name": "r²SCAN", "program": "dft", "known_error": "On compounds other than oxides and halides in our tests, it missed measured formation enthalpies by 0.06 eV per atom and volumes by 1.6% on average. Its competing phases and elements may have used any of our builds. Put on one zero, their energies agreed within 0.13 meV per atom in nine of ten, but about one magnetic run in fifty ended in another state."}, "notes": ["A learned potential took the relaxation's first steps, and DFT finished it. No distortion of lower symmetry was looked for, except any that an order of spins or orbitals brings, so the crystal may be unstable against one.", "The values with spin–orbit coupling rest on a further run, with no atom moved. All the others leave it out.", "The hull is built from a list of measured and predicted phases of these elements, in the same method. Most of those were relaxed by a learned potential and then loosely by DFT, which in a few left the potential's cell as it was.", "In our tests the cohesive energies of 22 transition metals missed by 0.4 eV per atom on average, and a compound carries its elements' errors in proportion.", "A label such as Cu1 counts that element's sites, in the structure's order.", "Our list of phases has no other structure of this formula, so none was compared.", "r²SCAN puts Cu's and Ag's filled d levels too high, so such a compound's gap is typically 0.6 to 1.1 eV too narrow, and can close."], "caution": "Some of these results are doubtful; see the notes after them.", "structure": {"cell": {"a": 19.393, "b": 3.924, "c": 6.969, "beta": 96.69}, "sites": [["Cu", "4i", 0.0446, 0, 0.1561], ["Cu", "4i", 0.2871, 0, 0.5626], ["Hf", "4i", 0.3504, 0, 0.9489], ["Te", "4i", 0.4193, 0, 0.6214], ["Se", "4i", 0.0871, 0, 0.8462], ["Se", "4i", 0.2468, 0, 0.2156]], "relaxed_in": "r²SCAN", "before_relaxation": {"source": "a calculated one from the Open Quantum Materials Database", "space_group": "C2/m", "cell": {"a": 19.468, "b": 3.937, "c": 6.984, "beta": 96.71}, "sites": [["Cu", "4i", 0.0456, 0, 0.1537], ["Cu", "4i", 0.2867, 0, 0.5664], ["Hf", "4i", 0.3509, 0, 0.9516], ["Te", "4i", 0.4192, 0, 0.6217], ["Se", "4i", 0.0871, 0, 0.8409], ["Se", "4i", 0.2465, 0, 0.213]]}}, "values": {"formation_energy_eV_per_atom": -0.744, "energy_above_hull_meV_per_atom": 70, "cohesive_energy_eV_per_atom": 4.32, "band_gap_eV": 0.3, "gap_is_direct": false, "least_direct_gap_eV": 0.38, "density_g_per_cm3": 7.46, "volume_Å3_per_atom": 21.94, "magnetic_order": "none", "formation_energy_with_spin_orbit_eV_per_atom": -0.74, "band_gap_with_spin_orbit_eV": 0.3, "least_direct_gap_with_spin_orbit_eV": 0.38, "dimensions_of_bonding": 3, "is_polar": false, "nearest_neighbours_Å": {"Cu–Se": 2.4, "Cu–Te": 2.55, "Hf–Se": 2.64}, "neighbours": {"Cu1": "2 Se at 2.40 and 2.55 Å, 2 Te at 2.55 Å, 1 Cu at 2.62 Å and 2 Hf at 2.98 Å [CuSe₂Te₂ tetrahedron, angles 101 to 117°]", "Cu2": "3 Se (1 at 2.45 and 2 at 2.63 Å), 2 Cu at 2.53 Å, 1 Te at 2.55 Å and 1 Hf at 2.83 Å [CuSe₃Te tetrahedron, angles 97 to 120°]", "Hf": "5 Se (2 at 2.64, 2 at 2.87 and 1 at 2.89 Å), 1 Te at 2.78 Å and 3 Cu (1 at 2.83 and 2 at 2.98 Å) [HfSe₅Te octahedron, angles 77 to 102°]", "Te": "3 Cu at 2.55 Å and 1 Hf at 2.78 Å", "Se1": "2 Cu at 2.40 and 2.55 Å and 2 Hf at 2.64 Å", "Se2": "3 Cu (1 at 2.45 and 2 at 2.63 Å) and 3 Hf (2 at 2.87 and 1 at 2.89 Å)"}, "shortest_distances_of_other_pairs_Å": {"Hf–Hf": 3.92}, "lowest_mixture_of_other_formulas": [{"formula": "HfSe2", "space_group": "P-3m1", "share_of_atoms": 0.5, "formation_energy_eV_per_atom": -1.554, "structure_is_from": "the Materials Project"}, {"formula": "Cu7Te4", "space_group": "P-3m1", "share_of_atoms": 0.458, "formation_energy_eV_per_atom": -0.081, "structure_is_from": "OQMD"}, {"formula": "Cu", "share_of_atoms": 0.042}], "energy_above_that_mixture_meV_per_atom": 70}, "notes_on_the_results": {"notes": ["With a gap as narrow as this crystal's, r²SCAN can put the wrong valley lowest, as it does in Ge.", "Through its 2 Te and 2 Se, Cu1 shares edges with 1 Cu and 2 Hf, and corners with 4 Cu (Cu–Te–Cu 101 to 107°) and 2 Hf. Through its 1 Te and 3 Se, Cu2 shares a face with 1 Hf, edges with 2 Cu, and corners with 4 Cu (Cu–Se/Te–Cu 97 to 107°) and 7 Hf. Through its 1 Te and 5 Se, Hf shares a face with 1 Cu, edges with 2 Cu and 4 Hf, and corners with 9 Cu.", "The formation energy is relative to fcc Cu, hcp Hf, trigonal Te and trigonal Se.", "No moments survive from a start with parallel spins.", "The band gap is indirect, from the zone-boundary point k = (1, 0, 0) to the zone-boundary point k = (0, 0, 0.5). The least direct gap lies at the zone-boundary point k = (1, 0, 0). Here k is in the reciprocal axes of the conventional cell.", "Spin–orbit coupling changes the gap by at most a third, and on average narrows the direct gaps by under a third of the least one, so the bands are taken not to be inverted by it."]}, "run_times": {"relaxation_and_ground_state": ["The learned potential PET-MAD, first guess at the structure, which DFT may not use (12 atoms): 14 s on 4 vCPUs (AMD EPYC).", "r²SCAN single point, 5 runs (12 atoms): from 26 s (60 k-points, light settings) to 53 s (60 k-points, spin-polarised, light settings) on 4 vCPUs (Intel Xeon), summing to 2.9 min.", "r²SCAN relaxation (12 atoms, 100 k-points, 6 steps): 24 s on 16 vCPUs (Intel Xeon).", "r²SCAN single point with band energies (12 atoms, 96 k-points, bands at 138 k-points): 19 s on 16 vCPUs (Intel Xeon).", "r²SCAN single point with band energies (12 atoms, 96 k-points, bands at 21 k-points): 30 s on 4 vCPUs (Intel Xeon).", "r²SCAN+SOC single point with band energies, 2 runs (12 atoms, 60 k-points): 27 s (bands at 11 k-points) and 30 s (with a search for the band edges over many further k-points) on 16 vCPUs (Intel Xeon).", "Together these used 41 vCPU-minutes."]}}